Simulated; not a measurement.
{"material": "amorphous SiO₂/largely crystalline HfO₂ with an oxide layer of 50% Gd and 50% Ge", "family": "dipole layers between amorphous silica and largely crystalline hafnia", "design": {"dopant": "Ge", "codopant": "Gd", "share": 50}, "added_cations_1e14_per_cm2": {"Gd": 3.63, "Ge": 3.63}, "method": "Learned potentials made this structure. NEP89 quenched the two films, and PET-MAD relaxed them, and then, with every mass set to 25 u, melted the middle of the stack at 5000 K, held it at 3200 K for 4.5 ps, cooled it to 1400 K in 9 ps and then to 100 K, and relaxed it. r²SCAN in VASP at 420 eV (PAW, Γ point, dipole correction) then relaxed it for up to 12 steps, towards 0.12 eV/Å. Atoms tagged 0 stayed where the potentials put them, and those tagged 2 moved as one body. A threshold shift is the vacuum step of a blank, which is the same stack with a layer of HfO₂, less this stack's. The learned potential is poor for open 4f shells, so it melted Y in place of Gd, and only the DFT relaxation tells the two apart. There Gd is trivalent, with its 4f electrons held in the core, so their levels are left out of the gap. Our DFT code has no PAW file of Eu, Gd or Yb with 4f in the core, so VASP calculated these cells. The undoped ones are our DFT code's.", "check_against_measurements": "This method missed its check: for six elements, differences between mean shifts were 0.32 V off, where 0.25 was allowed and predicting no change gives 0.44. That supports a large change's direction, and not its size. The other quantities are unchecked. Measured with Gd alone, in other stacks: about −0.35 V from a cap of unknown dose, though +0.11 V without the gate's silicon overlayer (Caraveo-Frescas et al., Applied Physics Letters, 2012). No measured shift was compared for Ge.", "limits": "There is no silicon channel, gate metal or fixed charge, and the layer was put at the interface by hand. The potentials have no explicit long-range electrostatics. PET-MAD's energies favour large dipoles more than r²SCAN's do, so it probably exaggerates differences between layers. The slab's free faces can set its gap. The melt's height is fixed by an assumed volume for each oxide, which the added thickness mostly repeats.", "note": "This is one small glass. Its step scatters from glass to glass by 0.6 to 1.2 V, depending on the layer, so only the mean of many is a prediction. A state's shares are of its weight inside VASP's PAW spheres, and another division would give other shares.", "zero_of_the_shifts": "The blank only adds HfO₂ to HfO₂, which should shift nothing, yet its vacuum step lies 0.26 ± 0.05 V from that of the stack with no layer, for an unknown cause. So the zero of these shifts is unsure by about that much, and those from the blank were mostly more negative than the measured ones.", "threshold_shift_of_all_cells_V": {"mean": -0.28, "standard_error": 0.069, "cells": 125, "mean_from_the_stack_with_no_layer": -0.024}, "r2SCAN": {"vacuum_step_hafnia_less_silica_eV": -1.611, "slab_gap_eV": 3.944, "highest_filled_state_shares": {"O": 0.91, "Si": 0.0, "Hf": 0.09, "Gd": 0.01, "Ge": 0.0}, "lowest_empty_state_shares": {"O": 0.41, "Si": 0.0, "Hf": 0.22, "Gd": 0.07, "Ge": 0.3}, "threshold_shift_V": 0.117, "largest_force_left_eV_per_angstrom": 0.105, "dopants": {"Gd": {"effective_coordination_number": 5.15, "oxygen_bond_angstrom": 2.25, "share_of_its_oxygens_on_Si": 0.36, "share_of_its_oxygens_on_Hf": 0.68}, "Ge": {"effective_coordination_number": 4.26, "oxygen_bond_angstrom": 1.793, "share_of_its_oxygens_on_Si": 0.13, "share_of_its_oxygens_on_Hf": 0.67}}, "Si_O_Si_bridges": 41, "oxygens_on_one_Si": 14, "O_O_bonds": 0}, "HSE06_on_that_structure": {"slab_gap_eV": 4.988}, "structure_from_the_learned_potentials": {"cell_angstrom": [10.5, 10.5, 29.0], "elements": "O Si Si O O Si Si O O Si O O Si O O O O O Si O O O O O O O O O Si O O Si O O O Si Si O O O Si O O O Si O O Si O O Si Si Si O Si O O O O Si O O Si Si Si O Si Si O O O O Hf Hf O Hf Hf O O O Hf Hf O O O O O O O O O O Hf O O O Hf Hf Hf O O O O O O Hf O Hf O O O O O O O O O Hf Hf Hf O O O Hf O O O Hf O O Hf Hf Hf O O Hf O O Hf O O Hf O Hf Gd O O Ge Ge O O O O Ge O Gd O O O O O O O Gd Ge Gd", "tags": "1000101111101001001100001010101011101111000010000101110001101010001001101211121122121222121222211212211122211212112222212111111212112122221111221111111111111111111111", "positions_angstrom": [[10.25, 0.075, 9.808], [2.773, 7.508, 5.947], [5.548, 6.995, 6.751], [3.584, 1.217, 7.692], [2.703, 1.097, 10.212], [3.217, 6.475, 8.457], [9.71, 5.155, 10.467], [1.54, 6.811, 11.943], [3.303, 0.08, 12.474], [4.817, 10.31, 12.951], [7.69, 2.633, 9.091], [2.497, 7.604, 7.546], [2.354, 1.241, 11.817], [8.548, 8.969, 5.789], [0.393, 4.509, 6.525], [8.628, 0.452, 11.843], [6.854, 7.806, 7.263], [10.115, 5.268, 8.888], [3.677, 1.924, 9.228], [5.082, 8.868, 13.612], [9.142, 8.653, 8.359], [6.147, 5.694, 5.989], [2.276, 0.732, 5.559], [8.913, 0.657, 7.326], [0.423, 4.319, 11.145], [10.33, 0.14, 5.182], [0.776, 0.984, 12.048], [8.212, 4.478, 7.233], [10.138, 0.02, 11.445], [4.796, 1.503, 5.409], [8.316, 4.513, 10.966], [2.027, 4.667, 6.479], [3.395, 6.125, 10.044], [9.993, 1.493, 16.984], [5.254, 1.928, 9.61], [0.05, 9.358, 8.78], [6.162, 3.224, 9.226], [5.034, 0.775, 14.334], [5.89, 0.298, 11.837], [10.469, 9.014, 11.986], [6.69, 4.342, 6.69], [7.545, 0.778, 5.066], [4.416, 7.71, 5.795], [2.776, 3.269, 6.069], [7.294, 10.246, 11.154], [5.593, 3.934, 7.832], [2.401, 5.958, 5.511], [9.656, 5.201, 7.341], [9.346, 6.672, 6.73], [6.479, 3.071, 12.42], [8.824, 0.057, 5.794], [4.178, 4.723, 10.459], [0.443, 7.688, 11.161], [0.895, 8.264, 9.682], [1.202, 10.078, 5.887], [2.55, 5.073, 7.967], [4.798, 6.534, 8.111], [7.313, 8.686, 11.477], [3.362, 3.491, 9.716], [6.364, 1.635, 5.822], [6.751, 5.658, 12.879], [6.475, 1.238, 7.405], [7.494, 4.307, 12.385], [3.366, 1.736, 6.176], [7.773, 1.135, 8.388], [0.888, 9.844, 7.477], [4.66, 5.207, 16.488], [8.456, 7.984, 7.055], [6.737, 3.186, 5.578], [5.762, 4.476, 10.206], [7.425, 0.078, 9.561], [1.851, 8.677, 5.293], [4.764, 3.385, 19.868], [4.61, 2.188, 23.509], [9.799, 4.492, 20.215], [9.805, 5.171, 14.468], [2.594, 5.588, 18.57], [2.859, 1.039, 23.933], [9.669, 4.184, 16.187], [7.636, 1.146, 15.535], [2.857, 10.105, 22.405], [6.362, 10.104, 22.404], [3.18, 9.864, 20.224], [4.61, 3.441, 21.927], [8.094, 4.22, 18.091], [6.362, 8.731, 23.874], [9.86, 8.73, 23.885], [8.121, 8.693, 21.922], [9.208, 7.021, 13.678], [2.858, 6.292, 23.934], [6.346, 2.115, 20.321], [4.61, 0.716, 22.118], [9.857, 4.85, 22.41], [8.109, 5.969, 22.114], [6.361, 1.039, 23.932], [5.468, 10.491, 17.334], [10.404, 0.249, 18.53], [4.609, 7.438, 23.506], [6.726, 5.848, 18.481], [1.102, 8.692, 21.922], [8.112, 3.443, 21.925], [9.786, 9.826, 20.191], [6.283, 10.009, 19.983], [7.47, 1.792, 18.215], [1.109, 0.72, 22.116], [2.856, 4.852, 22.412], [4.608, 5.966, 22.119], [0.891, 3.079, 19.874], [6.398, 4.656, 20.174], [6.361, 3.48, 23.88], [2.831, 4.019, 20.106], [8.112, 0.719, 22.113], [4.494, 1.789, 18.731], [4.597, 4.694, 18.158], [1.108, 3.441, 21.93], [2.855, 8.732, 23.873], [6.36, 6.291, 23.932], [8.112, 2.186, 23.507], [6.36, 4.852, 22.409], [2.245, 8.072, 16.598], [4.611, 8.691, 21.922], [6.032, 6.065, 16.611], [1.101, 6.794, 17.902], [8.117, 3.117, 19.873], [3.019, 6.604, 20.173], [9.698, 1.939, 19.737], [9.667, 6.688, 16.075], [8.111, 7.438, 23.505], [1.567, 1.413, 18.97], [9.855, 3.478, 23.883], [8.502, 2.552, 16.622], [1.886, 4.879, 12.284], [1.106, 7.439, 23.506], [1.155, 4.822, 14.064], [9.856, 6.287, 23.934], [9.86, 10.1, 22.407], [9.859, 1.035, 23.934], [1.107, 5.967, 22.118], [4.213, 8.14, 19.97], [8.612, 9.708, 17.705], [1.232, 9.579, 17.512], [9.939, 5.559, 17.77], [2.859, 3.481, 23.885], [1.109, 2.185, 23.512], [8.05, 8.644, 19.653], [4.683, 4.053, 15.422], [6.069, 7.378, 19.511], [8.097, 10.049, 16.063], [6.085, 0.885, 18.874], [9.341, 9.553, 14.931], [9.671, 6.705, 10.944], [3.507, 9.552, 15.895], [1.045, 4.286, 18.258], [5.18, 9.932, 15.591], [1.271, 7.997, 14.858], [3.155, 0.08, 18.174], [3.633, 8.261, 18.1], [8.519, 6.73, 18.634], [2.712, 2.646, 12.53], [6.74, 9.014, 15.504], [8.651, 3.964, 13.525], [3.942, 4.773, 12.068], [3.268, 6.078, 16.572], [6.997, 7.683, 13.269], [10.069, 7.995, 14.865], [4.728, 3.072, 13.513]]}, "structure_after_r2SCAN": {"cell_angstrom": [10.5, 10.5, 29.0], "elements": "O Si Si O O Si Si O O Si O O Si O O O O O Si O O O O O O O O O Si O O Si O O O Si Si O O O Si O O O Si O O Si O O Si Si Si O Si O O O O Si O O Si Si Si O Si Si O O O O Hf Hf O Hf Hf O O O Hf Hf O O O O O O O O O O Hf O O O Hf Hf Hf O O O O O O Hf O Hf O O O O O O O O O Hf Hf Hf O O O Hf O O O Hf O O Hf Hf Hf O O Hf O O Hf O O Hf O Hf Gd O O Ge Ge O O O O Ge O Gd O O O O O O O Gd Ge Gd", "tags": "1000101111101001001100001010101011101111000010000101110001101010001001101211121122121222121222211212211122211212112222212111111212112122221111221111111111111111111111", "positions_angstrom": [[10.284, 0.084, 9.812], [2.773, 7.508, 5.947], [5.548, 6.995, 6.751], [3.584, 1.217, 7.692], [2.757, 1.104, 10.249], [3.217, 6.475, 8.457], [9.764, 5.157, 10.477], [1.592, 6.848, 11.939], [3.394, 0.181, 12.561], [4.914, 10.387, 13.01], [7.712, 2.635, 9.083], [2.497, 7.604, 7.546], [2.412, 1.286, 11.85], [8.548, 8.969, 5.789], [0.393, 4.509, 6.525], [8.678, 0.472, 11.846], [6.854, 7.806, 7.263], [10.115, 5.268, 8.888], [3.702, 1.926, 9.232], [5.21, 8.97, 13.725], [9.142, 8.653, 8.359], [6.147, 5.694, 5.989], [2.276, 0.732, 5.559], [8.913, 0.657, 7.326], [0.51, 4.352, 11.131], [10.33, 0.14, 5.182], [0.838, 0.988, 12.068], [8.212, 4.478, 7.233], [10.189, 0.044, 11.451], [4.796, 1.503, 5.409], [8.399, 4.487, 11.019], [2.027, 4.667, 6.479], [3.406, 6.122, 10.046], [10.22, 1.635, 17.058], [5.281, 1.929, 9.611], [0.05, 9.358, 8.78], [6.185, 3.227, 9.221], [5.186, 0.876, 14.369], [5.952, 0.315, 11.847], [10.509, 9.034, 11.985], [6.69, 4.342, 6.69], [7.545, 0.778, 5.066], [4.416, 7.71, 5.795], [2.776, 3.269, 6.069], [7.346, 10.262, 11.161], [5.593, 3.934, 7.832], [2.401, 5.958, 5.511], [9.656, 5.201, 7.341], [9.346, 6.672, 6.73], [6.601, 3.089, 12.509], [8.824, 0.057, 5.794], [4.233, 4.741, 10.449], [0.473, 7.702, 11.164], [0.902, 8.262, 9.674], [1.202, 10.078, 5.887], [2.55, 5.073, 7.967], [4.798, 6.534, 8.111], [7.383, 8.701, 11.481], [3.404, 3.502, 9.723], [6.364, 1.635, 5.822], [6.853, 5.683, 12.924], [6.475, 1.238, 7.405], [7.611, 4.327, 12.461], [3.366, 1.736, 6.176], [7.773, 1.135, 8.388], [0.888, 9.844, 7.477], [4.878, 5.306, 16.554], [8.456, 7.984, 7.055], [6.737, 3.186, 5.578], [5.817, 4.479, 10.21], [7.448, 0.088, 9.569], [1.851, 8.677, 5.293], [5.002, 3.496, 19.922], [4.856, 2.252, 23.546], [10.032, 4.574, 20.284], [9.981, 5.255, 14.522], [2.829, 5.705, 18.634], [3.105, 1.104, 23.97], [9.918, 4.29, 16.241], [7.889, 1.272, 15.554], [3.103, 10.169, 22.443], [6.608, 10.168, 22.441], [3.422, 9.963, 20.28], [4.856, 3.505, 21.964], [8.344, 4.311, 18.143], [6.608, 8.795, 23.911], [10.106, 8.794, 23.922], [8.367, 8.757, 21.959], [9.391, 7.094, 13.733], [3.104, 6.356, 23.971], [6.589, 2.206, 20.36], [4.856, 0.78, 22.155], [10.103, 4.914, 22.447], [8.355, 6.033, 22.151], [6.607, 1.103, 23.969], [5.7, 10.638, 17.339], [10.631, 0.368, 18.579], [4.855, 7.502, 23.543], [6.971, 5.917, 18.522], [1.348, 8.756, 21.959], [8.358, 3.507, 21.962], [10.042, 9.942, 20.241], [6.474, 10.084, 19.999], [7.706, 1.903, 18.247], [1.355, 0.784, 22.154], [3.102, 4.916, 22.449], [4.854, 6.03, 22.156], [1.124, 3.186, 19.924], [6.648, 4.738, 20.219], [6.607, 3.544, 23.917], [3.071, 4.136, 20.168], [8.358, 0.783, 22.151], [4.729, 1.922, 18.787], [4.836, 4.792, 18.213], [1.355, 3.505, 21.967], [3.102, 8.796, 23.911], [6.606, 6.355, 23.97], [8.358, 2.25, 23.545], [6.606, 4.917, 22.446], [2.452, 8.18, 16.662], [4.857, 8.755, 21.959], [6.269, 6.139, 16.655], [1.336, 6.889, 17.956], [8.355, 3.2, 19.917], [3.304, 6.718, 20.209], [9.935, 2.046, 19.79], [9.885, 6.774, 16.125], [8.357, 7.502, 23.542], [1.782, 1.531, 19.018], [10.101, 3.542, 23.921], [8.734, 2.669, 16.658], [1.972, 4.922, 12.25], [1.352, 7.503, 23.544], [1.304, 4.896, 14.048], [10.102, 6.351, 23.972], [10.106, 10.164, 22.445], [10.106, 1.099, 23.972], [1.353, 6.031, 22.156], [4.481, 8.261, 19.989], [8.848, 9.839, 17.737], [1.43, 9.671, 17.57], [10.185, 5.654, 17.807], [3.106, 3.545, 23.922], [1.355, 2.25, 23.549], [8.301, 8.728, 19.675], [4.861, 4.141, 15.495], [6.3, 7.444, 19.524], [8.324, 10.17, 16.086], [6.314, 0.993, 18.903], [9.579, 9.642, 14.978], [9.707, 6.704, 10.971], [3.7, 9.65, 15.956], [1.279, 4.4, 18.328], [5.374, 10.023, 15.616], [1.49, 8.065, 14.919], [3.382, 0.211, 18.205], [3.851, 8.375, 18.148], [8.756, 6.799, 18.665], [2.739, 2.716, 12.525], [6.958, 9.138, 15.544], [8.783, 4.07, 13.613], [4.019, 4.816, 12.064], [3.501, 6.196, 16.646], [7.139, 7.726, 13.318], [10.285, 8.071, 14.904], [4.798, 3.156, 13.562]]}, "run_times": ["melt and quench of 2 cells with the learned potential PET-MAD, 64 runs (166 atoms): 2,104 to 4,694 s each on 4 vCPUs (AMD EPYC, Intel Xeon).", "r²SCAN relaxation in VASP, 128 runs (166 atoms): 551 to 18,823 s each on 16 vCPUs (AMD EPYC, Intel Xeon).", "HSE06 single point in VASP, 4 runs (166 atoms): 1,430 to 2,333 s each on 16 vCPUs (AMD EPYC, Intel Xeon)."]}